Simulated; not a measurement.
{"step": "Nb(N(CH3)2)5* + H* → Nb(N(CH3)2)4* + HN(CH3)2*", "face": "NbSi₂(10-12)", "about": "Part of a network of reactions for the thermal atomic layer deposition of NbSi2 on itself. The slab was cut from the crystal at rev-vdW-DF2's lattice (a = 4.810, c = 6.607 Å), and is 7.6 Å thick, with its lowest 52% of atoms held and Si outermost. In rev-vdW-DF2 it had the lowest surface energy, by only 1 to 3%, of 24 endings of 6 low-index faces that aren't polar, each in its smallest cell, at chemical potentials midway between those of the film's equilibria with its two neighbouring solids. In rev-vdW-DF2's tests of this slab with Cl, CO and an adatom, a finer k-mesh than the energies' moved an energy of adsorption by up to 0.006 eV (0.5%), a wider cell (where the site was the same) by 0.01 eV (1.0%), and more held layers by 0.03 eV (2.5%), where the percentages are of those energies' mean size.", "method": "Plane-wave PAW DFT in our DFT code. rev-vdW-DF2 made the structures and vibrations, from starts that learned potentials proposed, and r²SCAN+rVV10, optB88-vdW and RPBE are single points on those structures. optB88-vdW is close kin to rev-vdW-DF2, so their agreement shows little, and RPBE has no dispersion, so it binds large fragments too weakly. A star marks what is adsorbed. Each fragment is alone in its cell on a clean face, where a film that grows is crowded and rough. Energies are electronic, with no zero-point energy unless they say so. The slab is Nb36Si80, with its lowest 60 atoms held, in a cell of 2.05 nm² by 27.5 Å, with a dipole correction. Its k-mesh is 2×2 shifted for structures and 2×2 shifted for energies, which are extrapolated from a Gaussian smearing of 0.2 eV. Each energy had a search for lower electronic states. rev-vdW-DF2's also tested for a magnet, and the other methods have spin only where it found one. Wavenumbers are with the slab held still, so by the reduced mass the stretch of a bond to one of its atoms is too low, by up to about half where that atom is much the lighter. Reactants and products are each at their lowest found, and apart, from runs that aren't among those timed here. For a metal complex that any cycle doses, a whole silane, H2, O2, O3 and N2O, that is only among the forms in which it lands from the gas. Atoms count as bonded within 1.22 times the sum of their covalent radii plus 0.1 Å, and hollows of different stacking aren't told apart.", "search": "The learned potential PET-MAD began 18 scans and 40 guesses with the bonds half made, and refined the lowest, which it also tried at 24 other places. Another learned potential climbed from 32 copies of the lowest tops. DFT tried 2 of the lowest paths, and a lower one may exist. Moves between sites and conformers are taken to be faster than the step. One calculator jumped between all these structures, which is the likely cause of any warning on its trajectory's energy.", "known_errors": ["Against 15 barriers of small molecules on Ru, Rh, Ir and NiAl, derived from measurements (three are those of functionals that match molecular beams, one of them RPBE), the mean absolute error was 0.41 eV (46% of the mean size) in rev-vdW-DF2, 0.50 (55%) in r²SCAN+rVV10, 0.35 (39%) in optB88-vdW and 0.16 (18%) in RPBE. On average rev-vdW-DF2 put the 7 from the gas 0.56 eV (77%) too low, the 5 splittings on the surface 0.29 eV (31%) too low and the 3 recombinations 0.28 eV (22%) too high. In rev-vdW-DF2, 29 differences between them of over 0.2 eV (0.87 on average) were 58% off, and 86% had the right sign. So rev-vdW-DF2 missed our pass mark (0.2 eV and 25%, with differences under 50% off and 85% right in sign). RPBE met it. Trends between faces are barely tested. No measured case had a halogen, a precursor or a large ligand, or was on Mo or a silicide.", "In all 26 whole reactions that were checked against tabulated enthalpies (of metal halides, carbonyls and RuO₄), all four methods put the way from the gaseous precursor to the film too far uphill, by a mean 1.6 to 1.9 eV a molecule (47% to 57% of the mean size). Their spread doesn't show this error, and how it's shared among the steps is unknown.", "A random 162 steps were searched again on PET-MAD alone, about three times as hard and from another seed. In rev-vdW-DF2 its top was over 0.1 eV lower (about 14% of a typical barrier) in 24, and that much higher in 11. Only 10 of the lower ones were converged saddles that lead to the products, and those were at most 0.5 eV lower.", "As a test of the program alone, VASP made r²SCAN+rVV10 single points on the same structures for 1099 steps of smaller fragments without spin. Its barriers differed from our DFT code's by a mean 0.004 eV (0.6% of their mean size), and by at most 0.03."], "outcome": "The top is a saddle that was converged on DFT's forces, with a negative curvature along its mode. DFT relaxations from its two sides gave the structures before and after it. Those could stop at 0.05 eV/Å, so either may be a shelf and no true minimum. It's the highest point of a path of several stages, not all of which DFT followed.", "top_above_the_reactants_eV": {"rev-vdW-DF2": 0.5, "r²SCAN+rVV10": 0.45, "optB88-vdW": 0.53, "RPBE": 0.52, "range": "0.08 eV, 16% of their mean size (0.08 eV without RPBE)"}, "reaction_energy_eV": {"rev-vdW-DF2": -1.81, "r²SCAN+rVV10": -2.06, "optB88-vdW": -1.61, "RPBE": -1.13, "range": "0.93 eV, 56% of their mean size (0.45 eV without RPBE)", "signs": "agree"}, "rates": {"about": "By transition-state theory, at kT/h over the highest in free energy of the top and the two sides, with no tunnelling, diffusion or count of equivalent paths. Where two fragments meet, a constant is per site, and is to be multiplied by both coverages. The adsorbate's atoms vibrate harmonically on a rigid slab, with imaginary modes and those under 50 cm⁻¹ raised to that, which understates the entropy of what is loosely bound.", "°C": [200, 300, 400], "forward": {"rev-vdW-DF2_zero_point_change_to_the_top_eV": -0.01, "rev-vdW-DF2_prefactor_over_the_top_at_300_°C_per_s": "2.8e+12", "log10_rate_constant_per_s": {"rev-vdW-DF2": [7.2, 8.1, 8.8], "r²SCAN+rVV10": [7.7, 8.6, 9.2], "optB88-vdW": [6.9, 7.8, 8.5], "RPBE": [7.0, 7.9, 8.6], "range": [0.8, 0.8, 0.7], "range_without_RPBE": [0.8, 0.8, 0.7]}}, "backward": {"rev-vdW-DF2_zero_point_change_to_the_top_eV": -0.31, "rev-vdW-DF2_prefactor_over_the_top_at_300_°C_per_s": "5.1e+14", "log10_rate_constant_per_s": {"rev-vdW-DF2": [-6.7, -2.9, -0.1], "r²SCAN+rVV10": [-8.8, -4.6, -1.6], "optB88-vdW": [-4.9, -1.4, 1.1], "RPBE": [0.3, 2.9, 4.7], "range": [9.1, 7.5, 6.3], "range_without_RPBE": [3.9, 3.2, 2.7]}}}, "in_rev-vdW-DF2": {"apart": {"Nb(N(CH3)2)5*": "no bond to the slab", "H*": "H to 1 Nb and 1 Si", "Nb(N(CH3)2)4*": "Nb to 1 Nb and 2 Si; N to 1 Si (×2)", "HN(CH3)2*": "N to 1 Si"}, "along_the_path": {"before": {"eV_against_the_top_on_the_structures_mesh": -0.11, "parting_Nb1–N42_Å": 2.15, "forming_N42–H47_Å": 2.33, "bonded": "H to 1 Si"}, "top": {"eV_against_the_top_on_the_structures_mesh": 0.0, "parting_Nb1–N42_Å": 2.19, "forming_N42–H47_Å": 1.65, "bonded": "H to 1 Si"}, "after": {"eV_against_the_top_on_the_structures_mesh": -0.8, "parting_Nb1–N42_Å": 2.37, "forming_N42–H47_Å": 1.04, "bonded": "no bond to the slab"}}, "at_the_top": {"bonds_to_the_slab_Å": {"H47–Si(s)": [1.64]}, "own_bonds_Å": {"Nb1–N6": 2.05, "C2–N6": 1.45, "N6–C7": 1.46, "Nb1–N15": 1.97, "C11–N15": 1.46, "N15–C16": 1.45, "Nb1–N24": 2.06, "C20–N24": 1.45, "N24–C25": 1.46, "Nb1–N33": 2.02, "C29–N33": 1.46, "N33–C34": 1.46, "Nb1–N42": 2.19, "C38–N42": 1.45, "N42–C43": 1.47}, "bader_charge_e": -0.1, "bader_charges_e": {"Nb1": 2.35, "C2": 0.32, "N6": -1.09, "C7": 0.33, "C11": 0.33, "N15": -1.12, "C16": 0.35, "C20": 0.33, "N24": -1.1, "C25": 0.32, "C29": 0.33, "N33": -1.09, "C34": 0.32, "C38": 0.32, "N42": -1.06, "C43": 0.31}, "work_function_eV": {"clean": 4.98, "with_it": 3.8}, "largest_move_of_a_slab_atom_Å": 0.14, "wavenumbers_cm-1": "374i 20 25 36 43 45 52 59 82 85 96 99 113 121 137 148 159 161 169 186 188 194 208 208 215 223 228 238 244 256 261 276 280 290 299 314 322 341 352 356 363 385 397 511 519 527 538 555 807 872 904 926 935 938 945 979 1014 1015 1026 1033 1041 1049 1051 1053 1058 1060 1093 1103 1104 1108 1108 1116 1119 1127 1131 1151 1191 1211 1213 1217 1243 1364 1374 1376 1377 1382 1389 1394 1398 1401 1404 1405 1409 1412 1416 1417 1420 1421 1427 1428 1431 1432 1433 1435 1439 1441 1444 1450 1451 1454 1458 2567 2837 2841 2843 2862 2864 2865 2868 2872 2875 2877 2884 2894 2897 2901 2908 2912 2917 2920 2928 2993 2996 3009 3013 3014 3027 3033 3060 3069 3079", "structure_Å": "Nb1 0.00 0.00 4.17; C2 2.70 0.11 2.63; H3 2.12 -0.57 1.99; H4 3.65 -0.38 2.89; H5 2.96 1.00 2.01; N6 1.95 0.49 3.82; C7 2.74 1.41 4.63; H8 2.19 1.71 5.53; H9 3.69 0.94 4.94; H10 3.01 2.33 4.07; C11 -0.71 1.33 6.71; H12 -1.46 0.94 7.42; H13 -0.06 2.05 7.26; H14 -1.24 1.89 5.93; N15 0.08 0.26 6.13; C16 0.81 -0.52 7.11; H17 1.39 -1.31 6.62; H18 1.51 0.12 7.68; H19 0.12 -0.99 7.84; C20 -2.90 -0.46 2.82; H21 -3.13 -1.48 2.46; H22 -2.48 0.10 1.97; H23 -3.88 -0.01 3.09; N24 -1.99 -0.50 3.95; C25 -2.57 -1.33 5.00; H26 -1.92 -1.37 5.89; H27 -3.56 -0.93 5.31; H28 -2.74 -2.36 4.65; C29 1.79 -2.51 4.01; H30 2.31 -2.80 3.07; H31 1.66 -3.44 4.60; H32 2.44 -1.83 4.58; N33 0.48 -1.92 3.74; C34 -0.31 -2.88 2.98; H35 -1.29 -2.47 2.72; H36 -0.45 -3.81 3.56; H37 0.21 -3.16 2.05; C38 -1.83 2.44 3.07; H39 -2.20 2.58 2.01; H40 -2.58 1.85 3.61; H41 -1.78 3.46 3.49; N42 -0.52 1.81 3.07; C43 0.45 2.83 2.66; H44 0.56 3.60 3.45; H45 0.09 3.35 1.75; H46 1.42 2.39 2.44; H47 -0.58 1.14 1.56; Si(s) -0.61 0.79 -0.04"}}, "notes": ["Nb(N(CH3)2)5* is taken as it lands from the gas, with no full bond from its Nb to the slab. A form with one may be much lower, and may be the one in which it lands on another face.", "Whatever has over nine atoms other than H is in a wider cell than the rest. Each energy is taken against its own cell's clean slab."], "run_times": ["a search for a fragment's poses with the learned potential PET-MAD (162 atoms): 1,676 s on 16 vCPUs (AMD EPYC).", "a search for a step's saddles with the learned potential PET-MAD (163 atoms): 8,761 s on 16 vCPUs (Intel Xeon).", "rev-vdW-DF2 search for a saddle and its ends in our DFT code, with the learned potential PET-MAD choosing the steps (163 atoms): 2,612 s on 16 vCPUs (Intel Xeon).", "rev-vdW-DF2 relaxation of a slab in our DFT code (116 atoms): 73 s on 16 vCPUs (AMD EPYC).", "rev-vdW-DF2 single point on a slab in our DFT code, with a search for lower electronic states, 3 runs (116 to 163 atoms): 57 to 1,404 s each on 16 vCPUs (AMD EPYC, Intel Xeon).", "r²SCAN+rVV10 single point on a slab in our DFT code, with a search for lower electronic states, 2 runs (116 to 163 atoms): 146 to 219 s each on 16 vCPUs (AMD EPYC).", "optB88-vdW single point on a slab in our DFT code, with a search for lower electronic states, 2 runs (116 to 163 atoms): 73 to 81 s each on 16 vCPUs (AMD EPYC, Intel Xeon).", "RPBE single point on a slab in our DFT code, with a search for lower electronic states, 2 runs (116 to 163 atoms): 41 to 63 s each on 16 vCPUs (AMD EPYC).", "searches for saddles and their ends with a learned potential, and not DFT (163 atoms): 19 s on one shared H100.", "rev-vdW-DF2 force constants of an adsorbate by finite differences in our DFT code, 8 runs (163 atoms): 993 to 4,202 s each on 16 vCPUs (AMD EPYC, Intel Xeon)."]}